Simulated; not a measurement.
{"material": "amorphous CaO on 4H-SiC", "family": "amorphous insulators on GaN and silicon carbide", "design": {"channel": "4H-SiC", "host": "Ca", "guest": null, "share": 0.2, "nitrogen": 0}, "what": "one periodic stack of partly crystallised CaO and 4H-SiC(0001), with two interfaces", "formula": "Ca52C120H24O64Si120", "method": "Quenched from the melt with the learned potential PET-MAD, and partly relaxed in r²SCAN with the channel's inner planes held. The barriers use this stack's line-up, HSE06 edges for the channel, and dielectric-dependent PBE0 edges for the vibrating glass. The channel is two mirrored halves, whose backs are capped with hydrogen and face each other across a gap.", "check_against_measurements": {"summary": "Barriers for holes were compared with 18 photoemission values from three groups, mostly of simple oxides on GaN. A change of insulator within one group's values was 0.63 eV off, against 1.03 eV for predicting no change, but among the metal oxides alone it was hardly better than predicting no change. Barriers for electrons failed the same check (1.6 eV off, no better than no change), and oxynitrides, the interface's own dipole and the other properties are unchecked.", "properties": {"barrier for holes": {"bar": "missed, with an error in a change of 0.63 eV, where 0.5 was allowed and predicting no change gives 1.03", "least_change_taken_as_resolved": "0.65 eV"}}, "failed": {"barrier for electrons": "an error in a change of 1.63 eV, against a bar of 0.50 and 1.60 for predicting no change"}}, "known_limit": "Against 12 measured cases on GaN and SiC, ten of this method's conduction edges were within about 0.8 eV, as often high as low. MgO's was about 3 eV too low, and that of an oxide of Al and Ti 1.5 eV too high. So a change in the barrier for electrons between insulators was no better than predicting none.", "caveats": ["By our own rule, a cell is partly crystallised if its cations' strongest Bragg peak is over half a perfect crystal's. Glassy ones have 0.15 to 0.4 of it, and some lie between.", "The hybrid's gaps of these glasses can miss those of real films by about 2 eV either way. Silica's is 9.9 eV against a measured 8.9 (Afanas'ev and Stesmans, 2000), and MgO's barriers on GaN are 2.3 eV for holes and 0.1 for electrons, against a measured 1.2 and 2.8 (Supardan and colleagues, 2019)."], "quench_ps": 13.8, "partly_crystallised": true, "strongest_bragg_peak_of_the_cations": 0.564, "barriers_ev": {"electrons": -0.955, "holes": 2.586}, "r2scan_gap_at_one_k_point_ev": 1.175, "largest_force_left_ev_angstrom": 0.087, "structure_from_learned_potential": {"lattice_angstrom": [[9.228, 5.328, 0.0], [-9.228, 5.328, 0.0], [0.0, 0.0, 55.793]], "sites_fractional": [["Si", 0.0044, 0.4999, 0.492], ["Si", 0.1668, 0.8322, 0.4843], ["Si", 0.01, 0.0077, 0.4922], ["Si", 0.1633, 0.3338, 0.4927], ["Si", 0.3421, 0.675, 0.4921], ["Si", 0.3389, 0.1663, 0.492], ["Si", 0.491, 0.4918, 0.492], ["Si", 0.6734, 0.8297, 0.4925], ["Si", 0.5012, 0.9999, 0.4922], ["Si", 0.6732, 0.3392, 0.4919], ["Si", 0.8319, 0.6638, 0.4928], ["Si", 0.8257, 0.1591, 0.4919], ["C", 0.1705, 0.6667, 0.4797], ["C", 0.3348, 0.9988, 0.4795], ["C", 0.1736, 0.1719, 0.4804], ["C", 0.3297, 0.5017, 0.4804], ["C", 0.5083, 0.8375, 0.4804], ["C", 0.5025, 0.332, 0.48], ["C", 0.6648, 0.6605, 0.4806], ["C", 0.838, 0.9982, 0.4804], ["C", 0.6642, 0.1672, 0.4801], ["C", 0.8397, 0.5038, 0.4802], ["C", 0.9991, 0.8336, 0.4805], ["C", 0.9963, 0.3298, 0.4806], ["Si", 0.1673, 0.6657, 0.4455], ["Si", 0.3346, 0.0007, 0.4454], ["Si", 0.168, 0.1686, 0.4466], ["Si", 0.3326, 0.5002, 0.4466], ["Si", 0.5024, 0.8342, 0.4466], ["Si", 0.5004, 0.3333, 0.4465], ["Si", 0.6658, 0.665, 0.4467], ["Si", 0.8341, 0.9999, 0.4466], ["Si", 0.6662, 0.1667, 0.4465], ["Si", 0.8339, 0.5003, 0.4465], ["Si", 0.9985, 0.8332, 0.4458], ["Si", 0.9989, 0.3322, 0.4467], ["C", 0.1667, 0.5, 0.4349], ["C", 0.3333, 0.8333, 0.4349], ["C", 0.1667, 1.0, 0.4349], ["C", 0.3333, 0.3333, 0.4349], ["C", 0.5, 0.6667, 0.4349], ["C", 0.5, 0.1667, 0.4349], ["C", 0.6667, 0.5, 0.4349], ["C", 0.8333, 0.8333, 0.4349], ["C", 0.6667, 1.0, 0.4349], ["C", 0.8333, 0.3333, 0.4349], ["C", 0.0, 0.6667, 0.4349], ["C", 0.0, 0.1667, 0.4349], ["Si", 0.1667, 0.5, 0.4009], ["Si", 0.3333, 0.8333, 0.4009], ["Si", 0.1667, 1.0, 0.4009], ["Si", 0.3333, 0.3333, 0.4009], ["Si", 0.5, 0.6667, 0.4009], ["Si", 0.5, 0.1667, 0.4009], ["Si", 0.6667, 0.5, 0.4009], ["Si", 0.8333, 0.8333, 0.4009], ["Si", 0.6667, 1.0, 0.4009], ["Si", 0.8333, 0.3333, 0.4009], ["Si", 0.0, 0.6667, 0.4009], ["Si", 0.0, 0.1667, 0.4009], ["C", 0.1667, 0.6667, 0.3896], ["C", 0.3333, 0.0, 0.3896], ["C", 0.1667, 0.1667, 0.3896], ["C", 0.3333, 0.5, 0.3896], ["C", 0.5, 0.8333, 0.3896], ["C", 0.5, 0.3333, 0.3896], ["C", 0.6667, 0.6667, 0.3896], ["C", 0.8333, 0.0, 0.3896], ["C", 0.6667, 0.1667, 0.3896], ["C", 0.8333, 0.5, 0.3896], ["C", 0.0, 0.8333, 0.3896], ["C", 0.0, 0.3333, 0.3896], ["Si", 0.1667, 0.6667, 0.3558], ["Si", 0.3333, 0.0, 0.3558], ["Si", 0.1667, 0.1667, 0.3558], ["Si", 0.3333, 0.5, 0.3558], ["Si", 0.5, 0.8333, 0.3558], ["Si", 0.5, 0.3333, 0.3558], ["Si", 0.6667, 0.6667, 0.3558], ["Si", 0.8333, 0.0, 0.3558], ["Si", 0.6667, 0.1667, 0.3558], ["Si", 0.8333, 0.5, 0.3558], ["Si", 0.0, 0.8333, 0.3558], ["Si", 0.0, 0.3333, 0.3558], ["C", 1.0, 0.5, 0.3446], ["C", 0.1667, 0.8333, 0.3446], ["C", 0.0, 0.0, 0.3446], ["C", 0.1667, 0.3333, 0.3446], ["C", 0.3333, 0.6667, 0.3446], ["C", 0.3333, 0.1667, 0.3446], ["C", 0.5, 0.5, 0.3446], ["C", 0.6667, 0.8333, 0.3446], ["C", 0.5, 1.0, 0.3446], ["C", 0.6667, 0.3333, 0.3446], ["C", 0.8333, 0.6667, 0.3446], ["C", 0.8333, 0.1667, 0.3446], ["Si", 1.0, 0.5, 0.3107], ["Si", 0.1667, 0.8333, 0.3107], ["Si", 0.0, 0.0, 0.3107], ["Si", 0.1667, 0.3333, 0.3107], ["Si", 0.3333, 0.6667, 0.3107], ["Si", 0.3333, 0.1667, 0.3107], ["Si", 0.5, 0.5, 0.3107], ["Si", 0.6667, 0.8333, 0.3107], ["Si", 0.5, 1.0, 0.3107], ["Si", 0.6667, 0.3333, 0.3107], ["Si", 0.8333, 0.6667, 0.3107], ["Si", 0.8333, 0.1667, 0.3107], ["C", 0.1667, 0.6667, 0.2994], ["C", 0.3333, 0.0, 0.2994], ["C", 0.1667, 0.1667, 0.2994], ["C", 0.3333, 0.5, 0.2994], ["C", 0.5, 0.8333, 0.2994], ["C", 0.5, 0.3333, 0.2994], ["C", 0.6667, 0.6667, 0.2994], ["C", 0.8333, 0.0, 0.2994], ["C", 0.6667, 0.1667, 0.2994], ["C", 0.8333, 0.5, 0.2994], ["C", 0.0, 0.8333, 0.2994], ["C", 0.0, 0.3333, 0.2994], ["H", 0.1667, 0.6667, 0.2802], ["H", 0.3333, 0.0, 0.2802], ["H", 0.1667, 0.1667, 0.2802], ["H", 0.3333, 0.5, 0.2802], ["H", 0.5, 0.8333, 0.2802], ["H", 0.5, 0.3333, 0.2802], ["H", 0.6667, 0.6667, 0.2802], ["H", 0.8333, 0.0, 0.2802], ["H", 0.6667, 0.1667, 0.2802], ["H", 0.8333, 0.5, 0.2802], ["H", 0.0, 0.8333, 0.2802], ["H", 0.0, 0.3333, 0.2802], ["Si", 0.998, 0.4985, 0.9993], ["Si", 0.1646, 0.8359, 0.9989], ["Si", 0.0017, 0.0052, 0.9992], ["Si", 0.167, 0.3345, 0.9985], ["Si", 0.3398, 0.6704, 0.0003], ["Si", 0.3316, 0.1671, 0.9984], ["Si", 0.5, 0.4968, 0.0089], ["Si", 0.6679, 0.8341, 0.9993], ["Si", 0.4993, 0.0009, 0.9983], ["Si", 0.6681, 0.3344, 0.9975], ["Si", 0.8326, 0.6641, 0.9993], ["Si", 0.832, 0.1664, 0.9975], ["C", 0.1681, 0.6675, 0.0103], ["C", 0.3328, 0.0015, 0.0105], ["C", 0.1687, 0.1703, 0.011], ["C", 0.333, 0.4996, 0.0118], ["C", 0.5033, 0.8365, 0.0113], ["C", 0.5003, 0.3298, 0.0113], ["C", 0.6669, 0.6669, 0.0116], ["C", 0.8326, 0.0008, 0.0106], ["C", 0.6666, 0.1678, 0.01], ["C", 0.8326, 0.4994, 0.0111], ["C", 0.9975, 0.8339, 0.0107], ["C", 0.0, 0.3324, 0.0103], ["Si", 0.1667, 0.6674, 0.0445], ["Si", 0.3329, 0.0, 0.0444], ["Si", 0.1665, 0.1668, 0.0446], ["Si", 0.3317, 0.4996, 0.046], ["Si", 0.5009, 0.8351, 0.0449], ["Si", 0.5001, 0.331, 0.0457], ["Si", 0.6681, 0.6682, 0.0459], ["Si", 0.833, 0.0008, 0.0445], ["Si", 0.6673, 0.167, 0.0441], ["Si", 0.8336, 0.4995, 0.0447], ["Si", 0.0, 0.8335, 0.0446], ["Si", 0.9992, 0.3322, 0.0444], ["C", 0.1667, 0.5, 0.0563], ["C", 0.3333, 0.8333, 0.0563], ["C", 0.1667, 1.0, 0.0563], ["C", 0.3333, 0.3333, 0.0563], ["C", 0.5, 0.6667, 0.0563], ["C", 0.5, 0.1667, 0.0563], ["C", 0.6667, 0.5, 0.0563], ["C", 0.8333, 0.8333, 0.0563], ["C", 0.6667, 1.0, 0.0563], ["C", 0.8333, 0.3333, 0.0563], ["C", 0.0, 0.6667, 0.0563], ["C", 0.0, 0.1667, 0.0563], ["Si", 0.1667, 0.5, 0.0903], ["Si", 0.3333, 0.8333, 0.0903], ["Si", 0.1667, 1.0, 0.0903], ["Si", 0.3333, 0.3333, 0.0903], ["Si", 0.5, 0.6667, 0.0903], ["Si", 0.5, 0.1667, 0.0903], ["Si", 0.6667, 0.5, 0.0903], ["Si", 0.8333, 0.8333, 0.0903], ["Si", 0.6667, 1.0, 0.0903], ["Si", 0.8333, 0.3333, 0.0903], ["Si", 0.0, 0.6667, 0.0903], ["Si", 0.0, 0.1667, 0.0903], ["C", 0.1667, 0.6667, 0.1016], ["C", 0.3333, 0.0, 0.1016], ["C", 0.1667, 0.1667, 0.1016], ["C", 0.3333, 0.5, 0.1016], ["C", 0.5, 0.8333, 0.1016], ["C", 0.5, 0.3333, 0.1016], ["C", 0.6667, 0.6667, 0.1016], ["C", 0.8333, 0.0, 0.1016], ["C", 0.6667, 0.1667, 0.1016], ["C", 0.8333, 0.5, 0.1016], ["C", 0.0, 0.8333, 0.1016], ["C", 0.0, 0.3333, 0.1016], ["Si", 0.1667, 0.6667, 0.1354], ["Si", 0.3333, 0.0, 0.1354], ["Si", 0.1667, 0.1667, 0.1354], ["Si", 0.3333, 0.5, 0.1354], ["Si", 0.5, 0.8333, 0.1354], ["Si", 0.5, 0.3333, 0.1354], ["Si", 0.6667, 0.6667, 0.1354], ["Si", 0.8333, 0.0, 0.1354], ["Si", 0.6667, 0.1667, 0.1354], ["Si", 0.8333, 0.5, 0.1354], ["Si", 0.0, 0.8333, 0.1354], ["Si", 0.0, 0.3333, 0.1354], ["C", 1.0, 0.5, 0.1466], ["C", 0.1667, 0.8333, 0.1466], ["C", 0.0, 0.0, 0.1466], ["C", 0.1667, 0.3333, 0.1466], ["C", 0.3333, 0.6667, 0.1466], ["C", 0.3333, 0.1667, 0.1466], ["C", 0.5, 0.5, 0.1466], ["C", 0.6667, 0.8333, 0.1466], ["C", 0.5, 1.0, 0.1466], ["C", 0.6667, 0.3333, 0.1466], ["C", 0.8333, 0.6667, 0.1466], ["C", 0.8333, 0.1667, 0.1466], ["Si", 1.0, 0.5, 0.1805], ["Si", 0.1667, 0.8333, 0.1805], ["Si", 0.0, 0.0, 0.1805], ["Si", 0.1667, 0.3333, 0.1805], ["Si", 0.3333, 0.6667, 0.1805], ["Si", 0.3333, 0.1667, 0.1805], ["Si", 0.5, 0.5, 0.1805], ["Si", 0.6667, 0.8333, 0.1805], ["Si", 0.5, 1.0, 0.1805], ["Si", 0.6667, 0.3333, 0.1805], ["Si", 0.8333, 0.6667, 0.1805], ["Si", 0.8333, 0.1667, 0.1805], ["C", 0.1667, 0.6667, 0.1918], ["C", 0.3333, 0.0, 0.1918], ["C", 0.1667, 0.1667, 0.1918], ["C", 0.3333, 0.5, 0.1918], ["C", 0.5, 0.8333, 0.1918], ["C", 0.5, 0.3333, 0.1918], ["C", 0.6667, 0.6667, 0.1918], ["C", 0.8333, 0.0, 0.1918], ["C", 0.6667, 0.1667, 0.1918], ["C", 0.8333, 0.5, 0.1918], ["C", 0.0, 0.8333, 0.1918], ["C", 0.0, 0.3333, 0.1918], ["H", 0.1667, 0.6667, 0.211], ["H", 0.3333, 0.0, 0.211], ["H", 0.1667, 0.1667, 0.211], ["H", 0.3333, 0.5, 0.211], ["H", 0.5, 0.8333, 0.211], ["H", 0.5, 0.3333, 0.211], ["H", 0.6667, 0.6667, 0.211], ["H", 0.8333, 0.0, 0.211], ["H", 0.6667, 0.1667, 0.211], ["H", 0.8333, 0.5, 0.211], ["H", 0.0, 0.8333, 0.211], ["H", 0.0, 0.3333, 0.211], ["O", 0.0301, 0.5137, 0.5208], ["Ca", 0.9875, 0.2865, 0.793], ["Ca", 0.8838, 0.5275, 0.5459], ["Ca", 0.2017, 0.579, 0.7422], ["Ca", 0.9897, 0.0456, 0.8982], ["O", 0.6838, 0.4438, 0.5743], ["O", 0.4709, 0.6031, 0.9195], ["Ca", 0.6943, 0.1027, 0.6452], ["O", 0.6924, 0.3613, 0.5207], ["O", 0.5796, 0.8807, 0.621], ["Ca", 0.8245, 0.503, 0.9443], ["O", 0.2513, 0.2146, 0.6216], ["O", 0.0442, 0.5328, 0.9199], ["O", 0.1467, 0.3278, 0.5221], ["Ca", 0.3572, 0.7607, 0.6456], ["O", 0.0273, 0.7739, 0.5695], ["O", 0.2469, 0.8839, 0.6203], ["O", 0.8094, 0.3278, 0.6685], ["O", 0.1806, 0.3514, 0.9694], ["Ca", 0.1354, 0.9937, 0.5956], ["Ca", 0.259, 0.8933, 0.5444], ["O", 0.2506, 0.5553, 0.6205], ["O", 0.3573, 0.6611, 0.9718], ["O", 0.22, 0.5866, 0.8649], ["Ca", 0.2564, 0.8577, 0.6923], ["O", 0.1295, 0.9674, 0.6721], ["Ca", 0.7995, 0.3235, 0.5962], ["O", 0.8399, 0.6665, 0.916], ["O", 0.7162, 0.811, 0.7165], ["Ca", 0.5713, 0.8907, 0.545], ["O", 0.1604, 0.8379, 0.9699], ["Ca", 0.6182, 0.5614, 0.6962], ["O", 0.3006, 0.8209, 0.9199], ["O", 0.0248, 0.1076, 0.5726], ["Ca", 0.1423, 0.3298, 0.5981], ["O", 0.4968, 0.345, 0.6683], ["Ca", 0.294, 0.6273, 0.9028], ["Ca", 0.043, 0.3768, 0.8734], ["O", 0.7937, 0.1323, 0.5202], ["Ca", 0.9258, 0.2346, 0.6929], ["O", 0.4563, 0.4634, 0.5201], ["O", 0.4946, 0.9923, 0.9693], ["O", 0.8115, 0.6676, 0.6704], ["Ca", 0.1908, 0.6719, 0.9517], ["O", 0.83, 0.1632, 0.9683], ["Ca", 0.1753, 0.181, 0.945], ["O", 0.3537, 0.7797, 0.5715], ["O", 0.0364, 0.0172, 0.5209], ["Ca", 0.0299, 0.1079, 0.6454], ["O", 0.0104, 0.0225, 0.9706], ["Ca", 0.7024, 0.793, 0.6463], ["Ca", 0.002, 0.3358, 0.943], ["Ca", 0.1348, 0.6625, 0.5951], ["O", 0.4823, 0.9955, 0.5214], ["O", 0.8375, 0.671, 0.5222], ["O", 0.8151, 0.6569, 0.9706], ["Ca", 0.3392, 0.4259, 0.6551], ["Ca", 0.4658, 0.993, 0.5972], ["O", 0.6682, 0.816, 0.9702], ["Ca", 0.0334, 0.4436, 0.6449], ["Ca", 0.2359, 0.217, 0.5448], ["O", 0.3366, 0.1778, 0.9695], ["Ca", 0.9055, 0.8855, 0.6917], ["O", 0.3471, 0.1457, 0.5207], ["O", 0.3528, 0.0966, 0.5717], ["O", 0.9086, 0.5518, 0.6199], ["O", 0.1569, 0.5077, 0.7828], ["O", 0.5807, 0.2186, 0.6212], ["Ca", 0.9212, 0.5345, 0.6934], ["O", 0.3548, 0.7799, 0.7205], ["Ca", 0.1943, 0.5418, 0.8248], ["Ca", 0.8282, 0.6734, 0.5946], ["Ca", 0.455, 0.3046, 0.5946], ["O", 0.4652, 0.99, 0.6702], ["O", 0.0763, 0.265, 0.9094], ["O", 0.6832, 0.8171, 0.5215], ["Ca", 0.5956, 0.2228, 0.693], ["Ca", 0.8958, 0.8437, 0.9454], ["Ca", 0.7992, 0.3151, 0.7402], ["O", 0.782, 0.9242, 0.9167], ["Ca", 0.5608, 0.862, 0.6955], ["O", 0.6863, 0.7642, 0.5748], ["Ca", 0.2259, 0.5306, 0.5455], ["O", 0.6861, 0.1044, 0.5721], ["O", 0.495, 0.6645, 0.6675], ["Ca", 0.6737, 0.7051, 0.9012], ["O", 0.8146, 0.9996, 0.6685], ["Ca", 0.4967, 0.5853, 0.9566], ["O", 0.3616, 0.4422, 0.5738], ["O", 0.1285, 0.665, 0.6678], ["Ca", 0.6588, 0.9749, 0.946], ["Ca", 0.3293, 0.001, 0.9444], ["O", 0.9115, 0.8778, 0.62], ["O", 0.708, 0.428, 0.7143], ["Ca", 0.9346, 0.2275, 0.5491], ["Ca", 0.5609, 0.1937, 0.5455], ["O", 0.7047, 0.1173, 0.7147], ["Ca", 0.3545, 0.1067, 0.6475], ["O", 0.0056, 0.4346, 0.7203], ["O", 0.116, 0.9807, 0.921], ["Ca", 0.8877, 0.8678, 0.5461], ["O", 0.3505, 0.7008, 0.5207], ["O", 0.9921, 0.4958, 0.9702], ["O", 0.818, 0.1615, 0.7666], ["O", 0.0255, 0.3281, 0.8336], ["Ca", 0.5961, 0.5631, 0.549], ["Ca", 0.705, 0.4302, 0.6463], ["Ca", 0.0764, 0.7534, 0.9056], ["Ca", 0.0293, 0.7735, 0.6453], ["O", 0.6607, 0.3429, 0.9691], ["O", 0.0217, 0.4375, 0.5728], ["Ca", 0.7004, 0.9725, 0.7434], ["Ca", 0.4541, 0.6707, 0.5939], ["O", 0.1102, 0.3133, 0.6663], ["Ca", 0.8017, 0.9956, 0.596], ["O", 0.9088, 0.2129, 0.62]]}, "structure_after_r2scan": {"lattice_angstrom": [[9.228, 5.328, 0.0], [-9.228, 5.328, 0.0], [0.0, 0.0, 55.793]], "sites_fractional": [["Si", 0.999, 0.4996, 0.4922], ["Si", 0.1649, 0.8309, 0.4837], ["Si", 0.0092, 0.0062, 0.492], ["Si", 0.1607, 0.3369, 0.4926], ["Si", 0.3422, 0.6733, 0.4922], ["Si", 0.3342, 0.1665, 0.4917], ["Si", 0.4908, 0.4888, 0.492], ["Si", 0.6673, 0.8278, 0.4924], ["Si", 0.4971, 0.0012, 0.4919], ["Si", 0.6733, 0.3373, 0.4917], ["Si", 0.8297, 0.6666, 0.4922], ["Si", 0.823, 0.1543, 0.492], ["C", 0.169, 0.6651, 0.4803], ["C", 0.3312, 0.9991, 0.4793], ["C", 0.1704, 0.1732, 0.4805], ["C", 0.3301, 0.501, 0.4806], ["C", 0.5049, 0.838, 0.4805], ["C", 0.5017, 0.3297, 0.4801], ["C", 0.6614, 0.66, 0.4806], ["C", 0.8358, 0.995, 0.4806], ["C", 0.6638, 0.1658, 0.4802], ["C", 0.8369, 0.5046, 0.4802], ["C", 0.9984, 0.8335, 0.4801], ["C", 0.9924, 0.3293, 0.4809], ["Si", 0.1671, 0.6653, 0.4455], ["Si", 0.334, 0.0008, 0.4452], ["Si", 0.1675, 0.169, 0.4466], ["Si", 0.333, 0.5002, 0.4467], ["Si", 0.5019, 0.8344, 0.4465], ["Si", 0.5004, 0.3329, 0.4464], ["Si", 0.6651, 0.6646, 0.4467], ["Si", 0.8339, 0.9992, 0.4466], ["Si", 0.6663, 0.1664, 0.4465], ["Si", 0.8333, 0.5003, 0.4464], ["Si", 0.9986, 0.8332, 0.4455], ["Si", 0.9978, 0.3319, 0.4468], ["C", 0.1667, 0.5, 0.4349], ["C", 0.3333, 0.8333, 0.4349], ["C", 0.1667, 1.0, 0.4349], ["C", 0.3333, 0.3333, 0.4349], ["C", 0.5, 0.6667, 0.4349], ["C", 0.5, 0.1667, 0.4349], ["C", 0.6667, 0.5, 0.4349], ["C", 0.8333, 0.8333, 0.4349], ["C", 0.6667, 1.0, 0.4349], ["C", 0.8333, 0.3333, 0.4349], ["C", 0.0, 0.6667, 0.4349], ["C", 0.0, 0.1667, 0.4349], ["Si", 0.1667, 0.5, 0.4009], ["Si", 0.3333, 0.8333, 0.4009], ["Si", 0.1667, 1.0, 0.4009], ["Si", 0.3333, 0.3333, 0.4009], ["Si", 0.5, 0.6667, 0.4009], ["Si", 0.5, 0.1667, 0.4009], ["Si", 0.6667, 0.5, 0.4009], ["Si", 0.8333, 0.8333, 0.4009], ["Si", 0.6667, 1.0, 0.4009], ["Si", 0.8333, 0.3333, 0.4009], ["Si", 0.0, 0.6667, 0.4009], ["Si", 0.0, 0.1667, 0.4009], ["C", 0.1667, 0.6667, 0.3896], ["C", 0.3333, 0.0, 0.3896], ["C", 0.1667, 0.1667, 0.3896], ["C", 0.3333, 0.5, 0.3896], ["C", 0.5, 0.8333, 0.3896], ["C", 0.5, 0.3333, 0.3896], ["C", 0.6667, 0.6667, 0.3896], ["C", 0.8333, 0.0, 0.3896], ["C", 0.6667, 0.1667, 0.3896], ["C", 0.8333, 0.5, 0.3896], ["C", 0.0, 0.8333, 0.3896], ["C", 0.0, 0.3333, 0.3896], ["Si", 0.1667, 0.6667, 0.3558], ["Si", 0.3333, 0.0, 0.3558], ["Si", 0.1667, 0.1667, 0.3558], ["Si", 0.3333, 0.5, 0.3558], ["Si", 0.5, 0.8333, 0.3558], ["Si", 0.5, 0.3333, 0.3558], ["Si", 0.6667, 0.6667, 0.3558], ["Si", 0.8333, 0.0, 0.3558], ["Si", 0.6667, 0.1667, 0.3558], ["Si", 0.8333, 0.5, 0.3558], ["Si", 0.0, 0.8333, 0.3558], ["Si", 0.0, 0.3333, 0.3558], ["C", 1.0, 0.5, 0.3446], ["C", 0.1667, 0.8333, 0.3446], ["C", 0.0, 0.0, 0.3446], ["C", 0.1667, 0.3333, 0.3446], ["C", 0.3333, 0.6667, 0.3446], ["C", 0.3333, 0.1667, 0.3446], ["C", 0.5, 0.5, 0.3446], ["C", 0.6667, 0.8333, 0.3446], ["C", 0.5, 1.0, 0.3446], ["C", 0.6667, 0.3333, 0.3446], ["C", 0.8333, 0.6667, 0.3446], ["C", 0.8333, 0.1667, 0.3446], ["Si", 1.0, 0.5, 0.3107], ["Si", 0.1667, 0.8333, 0.3107], ["Si", 0.0, 0.0, 0.3107], ["Si", 0.1667, 0.3333, 0.3107], ["Si", 0.3333, 0.6667, 0.3107], ["Si", 0.3333, 0.1667, 0.3107], ["Si", 0.5, 0.5, 0.3107], ["Si", 0.6667, 0.8333, 0.3107], ["Si", 0.5, 1.0, 0.3107], ["Si", 0.6667, 0.3333, 0.3107], ["Si", 0.8333, 0.6667, 0.3107], ["Si", 0.8333, 0.1667, 0.3107], ["C", 0.1667, 0.6667, 0.2994], ["C", 0.3333, 0.0, 0.2994], ["C", 0.1667, 0.1667, 0.2994], ["C", 0.3333, 0.5, 0.2994], ["C", 0.5, 0.8333, 0.2994], ["C", 0.5, 0.3333, 0.2994], ["C", 0.6667, 0.6667, 0.2994], ["C", 0.8333, 0.0, 0.2994], ["C", 0.6667, 0.1667, 0.2994], ["C", 0.8333, 0.5, 0.2994], ["C", 0.0, 0.8333, 0.2994], ["C", 0.0, 0.3333, 0.2994], ["H", 0.1667, 0.6667, 0.2802], ["H", 0.3333, 0.0, 0.2802], ["H", 0.1667, 0.1667, 0.2802], ["H", 0.3333, 0.5, 0.2802], ["H", 0.5, 0.8333, 0.2802], ["H", 0.5, 0.3333, 0.2802], ["H", 0.6667, 0.6667, 0.2802], ["H", 0.8333, 0.0, 0.2802], ["H", 0.6667, 0.1667, 0.2802], ["H", 0.8333, 0.5, 0.2802], ["H", 0.0, 0.8333, 0.2802], ["H", 0.0, 0.3333, 0.2802], ["Si", 0.9971, 0.4979, 0.9996], ["Si", 0.164, 0.8358, 0.999], ["Si", 0.0008, 0.0043, 0.9993], ["Si", 0.1674, 0.3342, 0.9989], ["Si", 0.3388, 0.67, 0.0003], ["Si", 0.3319, 0.1666, 0.9988], ["Si", 0.5002, 0.4969, 0.0087], ["Si", 0.6671, 0.8326, 0.9996], ["Si", 0.4996, 0.9998, 0.9985], ["Si", 0.6674, 0.3335, 0.9977], ["Si", 0.8325, 0.6638, 0.9994], ["Si", 0.8313, 0.1654, 0.998], ["C", 0.1674, 0.6673, 0.0102], ["C", 0.333, 0.0006, 0.0104], ["C", 0.1682, 0.1693, 0.0109], ["C", 0.3331, 0.4997, 0.0117], ["C", 0.5026, 0.8355, 0.0112], ["C", 0.5001, 0.33, 0.0112], ["C", 0.6672, 0.6662, 0.0117], ["C", 0.8323, 1.0, 0.0106], ["C", 0.6661, 0.1672, 0.01], ["C", 0.8322, 0.4988, 0.011], ["C", 0.9975, 0.834, 0.0107], ["C", 0.9998, 0.3321, 0.0103], ["Si", 0.1668, 0.6674, 0.0445], ["Si", 0.3329, 0.9998, 0.0444], ["Si", 0.1663, 0.1665, 0.0447], ["Si", 0.332, 0.4996, 0.0461], ["Si", 0.5008, 0.8349, 0.0449], ["Si", 0.5, 0.3312, 0.0457], ["Si", 0.6678, 0.6678, 0.046], ["Si", 0.8328, 0.0005, 0.0445], ["Si", 0.6671, 0.1669, 0.0441], ["Si", 0.8335, 0.4994, 0.0447], ["Si", 0.9999, 0.8334, 0.0446], ["Si", 0.9991, 0.332, 0.0444], ["C", 0.1667, 0.5, 0.0563], ["C", 0.3333, 0.8333, 0.0563], ["C", 0.1667, 1.0, 0.0563], ["C", 0.3333, 0.3333, 0.0563], ["C", 0.5, 0.6667, 0.0563], ["C", 0.5, 0.1667, 0.0563], ["C", 0.6667, 0.5, 0.0563], ["C", 0.8333, 0.8333, 0.0563], ["C", 0.6667, 1.0, 0.0563], ["C", 0.8333, 0.3333, 0.0563], ["C", 0.0, 0.6667, 0.0563], ["C", 0.0, 0.1667, 0.0563], ["Si", 0.1667, 0.5, 0.0903], ["Si", 0.3333, 0.8333, 0.0903], ["Si", 0.1667, 1.0, 0.0903], ["Si", 0.3333, 0.3333, 0.0903], ["Si", 0.5, 0.6667, 0.0903], ["Si", 0.5, 0.1667, 0.0903], ["Si", 0.6667, 0.5, 0.0903], ["Si", 0.8333, 0.8333, 0.0903], ["Si", 0.6667, 1.0, 0.0903], ["Si", 0.8333, 0.3333, 0.0903], ["Si", 0.0, 0.6667, 0.0903], ["Si", 0.0, 0.1667, 0.0903], ["C", 0.1667, 0.6667, 0.1016], ["C", 0.3333, 0.0, 0.1016], ["C", 0.1667, 0.1667, 0.1016], ["C", 0.3333, 0.5, 0.1016], ["C", 0.5, 0.8333, 0.1016], ["C", 0.5, 0.3333, 0.1016], ["C", 0.6667, 0.6667, 0.1016], ["C", 0.8333, 0.0, 0.1016], ["C", 0.6667, 0.1667, 0.1016], ["C", 0.8333, 0.5, 0.1016], ["C", 0.0, 0.8333, 0.1016], ["C", 0.0, 0.3333, 0.1016], ["Si", 0.1667, 0.6667, 0.1354], ["Si", 0.3333, 0.0, 0.1354], ["Si", 0.1667, 0.1667, 0.1354], ["Si", 0.3333, 0.5, 0.1354], ["Si", 0.5, 0.8333, 0.1354], ["Si", 0.5, 0.3333, 0.1354], ["Si", 0.6667, 0.6667, 0.1354], ["Si", 0.8333, 0.0, 0.1354], ["Si", 0.6667, 0.1667, 0.1354], ["Si", 0.8333, 0.5, 0.1354], ["Si", 0.0, 0.8333, 0.1354], ["Si", 0.0, 0.3333, 0.1354], ["C", 1.0, 0.5, 0.1466], ["C", 0.1667, 0.8333, 0.1466], ["C", 0.0, 0.0, 0.1466], ["C", 0.1667, 0.3333, 0.1466], ["C", 0.3333, 0.6667, 0.1466], ["C", 0.3333, 0.1667, 0.1466], ["C", 0.5, 0.5, 0.1466], ["C", 0.6667, 0.8333, 0.1466], ["C", 0.5, 1.0, 0.1466], ["C", 0.6667, 0.3333, 0.1466], ["C", 0.8333, 0.6667, 0.1466], ["C", 0.8333, 0.1667, 0.1466], ["Si", 1.0, 0.5, 0.1805], ["Si", 0.1667, 0.8333, 0.1805], ["Si", 0.0, 0.0, 0.1805], ["Si", 0.1667, 0.3333, 0.1805], ["Si", 0.3333, 0.6667, 0.1805], ["Si", 0.3333, 0.1667, 0.1805], ["Si", 0.5, 0.5, 0.1805], ["Si", 0.6667, 0.8333, 0.1805], ["Si", 0.5, 1.0, 0.1805], ["Si", 0.6667, 0.3333, 0.1805], ["Si", 0.8333, 0.6667, 0.1805], ["Si", 0.8333, 0.1667, 0.1805], ["C", 0.1667, 0.6667, 0.1918], ["C", 0.3333, 0.0, 0.1918], ["C", 0.1667, 0.1667, 0.1918], ["C", 0.3333, 0.5, 0.1918], ["C", 0.5, 0.8333, 0.1918], ["C", 0.5, 0.3333, 0.1918], ["C", 0.6667, 0.6667, 0.1918], ["C", 0.8333, 0.0, 0.1918], ["C", 0.6667, 0.1667, 0.1918], ["C", 0.8333, 0.5, 0.1918], ["C", 0.0, 0.8333, 0.1918], ["C", 0.0, 0.3333, 0.1918], ["H", 0.1667, 0.6667, 0.211], ["H", 0.3333, 0.0, 0.211], ["H", 0.1667, 0.1667, 0.211], ["H", 0.3333, 0.5, 0.211], ["H", 0.5, 0.8333, 0.211], ["H", 0.5, 0.3333, 0.211], ["H", 0.6667, 0.6667, 0.211], ["H", 0.8333, 0.0, 0.211], ["H", 0.6667, 0.1667, 0.211], ["H", 0.8333, 0.5, 0.211], ["H", 0.0, 0.8333, 0.211], ["H", 0.0, 0.3333, 0.211], ["O", 0.0143, 0.514, 0.5215], ["Ca", 0.9331, 0.321, 0.7977], ["Ca", 0.8606, 0.5378, 0.5453], ["Ca", 0.1599, 0.6122, 0.7455], ["Ca", 0.9912, 0.0519, 0.8987], ["O", 0.6591, 0.4701, 0.5741], ["O", 0.4698, 0.596, 0.9191], ["Ca", 0.666, 0.1276, 0.6452], ["O", 0.6981, 0.3538, 0.5207], ["O", 0.5506, 0.9061, 0.6214], ["Ca", 0.8236, 0.5022, 0.9452], ["O", 0.2228, 0.2391, 0.6219], ["O", 0.0403, 0.5261, 0.9195], ["O", 0.142, 0.3414, 0.522], ["Ca", 0.3276, 0.7878, 0.6457], ["O", 0.0042, 0.8004, 0.5707], ["O", 0.2202, 0.9092, 0.6209], ["O", 0.779, 0.3524, 0.6693], ["O", 0.1829, 0.3516, 0.9696], ["Ca", 0.1077, 0.0184, 0.5958], ["Ca", 0.2313, 0.9202, 0.5442], ["O", 0.2246, 0.5788, 0.6214], ["O", 0.353, 0.6598, 0.9716], ["O", 0.1704, 0.6248, 0.87], ["Ca", 0.2231, 0.8814, 0.6925], ["O", 0.0969, 0.9904, 0.673], ["Ca", 0.7729, 0.3477, 0.5961], ["O", 0.8473, 0.6639, 0.9151], ["O", 0.6882, 0.8446, 0.7178], ["Ca", 0.5608, 0.9062, 0.5441], ["O", 0.1582, 0.8382, 0.9698], ["Ca", 0.5839, 0.5832, 0.6957], ["O", 0.3015, 0.819, 0.9206], ["O", 0.0026, 0.1351, 0.5723], ["Ca", 0.1159, 0.3539, 0.5978], ["O", 0.4677, 0.3715, 0.6683], ["Ca", 0.2986, 0.6342, 0.9035], ["Ca", 0.0063, 0.3999, 0.8816], ["O", 0.7913, 0.1166, 0.5203], ["Ca", 0.8956, 0.2621, 0.6936], ["O", 0.4609, 0.4532, 0.5203], ["O", 0.4962, 0.99, 0.9693], ["O", 0.7797, 0.692, 0.6709], ["Ca", 0.1858, 0.671, 0.9522], ["O", 0.8295, 0.1615, 0.9687], ["Ca", 0.1772, 0.1795, 0.9463], ["O", 0.326, 0.8023, 0.5714], ["O", 0.0388, 0.0123, 0.5208], ["Ca", 0.9999, 0.1339, 0.6456], ["O", 0.0087, 0.0212, 0.9704], ["Ca", 0.6732, 0.8207, 0.6464], ["Ca", 0.0012, 0.3326, 0.9451], ["Ca", 0.1083, 0.688, 0.5949], ["O", 0.4721, 0.0039, 0.5209], ["O", 0.8368, 0.685, 0.5214], ["O", 0.8164, 0.6574, 0.9705], ["Ca", 0.3073, 0.4521, 0.6551], ["Ca", 0.4397, 0.0169, 0.5967], ["O", 0.6656, 0.812, 0.9704], ["Ca", 0.0045, 0.4688, 0.645], ["Ca", 0.2164, 0.2235, 0.5437], ["O", 0.3379, 0.1763, 0.9697], ["Ca", 0.8722, 0.9101, 0.692], ["O", 0.3328, 0.1463, 0.5207], ["O", 0.3256, 0.1195, 0.572], ["O", 0.8793, 0.5758, 0.6205], ["O", 0.1021, 0.5403, 0.787], ["O", 0.5524, 0.2428, 0.6215], ["Ca", 0.89, 0.5602, 0.6939], ["O", 0.3157, 0.8054, 0.7221], ["Ca", 0.1384, 0.5782, 0.8304], ["Ca", 0.8019, 0.6979, 0.5942], ["Ca", 0.4297, 0.3294, 0.5941], ["O", 0.4347, 0.0138, 0.6712], ["O", 0.0606, 0.2677, 0.9091], ["O", 0.6648, 0.8119, 0.5217], ["Ca", 0.565, 0.2467, 0.6933], ["Ca", 0.9074, 0.8429, 0.9453], ["Ca", 0.7652, 0.3437, 0.7412], ["O", 0.7842, 0.9205, 0.9167], ["Ca", 0.5264, 0.8851, 0.6969], ["O", 0.6614, 0.7923, 0.5751], ["Ca", 0.2039, 0.5464, 0.5459], ["O", 0.6613, 0.1293, 0.5722], ["O", 0.4668, 0.6907, 0.6683], ["Ca", 0.6776, 0.7009, 0.9025], ["O", 0.7844, 0.0252, 0.6689], ["Ca", 0.4918, 0.5835, 0.9571], ["O", 0.3396, 0.4712, 0.5744], ["O", 0.0966, 0.6888, 0.6682], ["Ca", 0.664, 0.9741, 0.9471], ["Ca", 0.3324, 0.0003, 0.9454], ["O", 0.8833, 0.903, 0.6205], ["O", 0.6746, 0.4528, 0.7146], ["Ca", 0.9148, 0.258, 0.5475], ["Ca", 0.5343, 0.2087, 0.5445], ["O", 0.6755, 0.1457, 0.716], ["Ca", 0.3262, 0.1319, 0.6474], ["O", 0.973, 0.4649, 0.7219], ["O", 0.1218, 0.9868, 0.9202], ["Ca", 0.868, 0.8842, 0.5447], ["O", 0.3552, 0.6948, 0.5211], ["O", 0.9908, 0.495, 0.9704], ["O", 0.78, 0.194, 0.7686], ["O", 0.9772, 0.3642, 0.8381], ["Ca", 0.5629, 0.5903, 0.5491], ["Ca", 0.6765, 0.4537, 0.6464], ["Ca", 0.0847, 0.7474, 0.9029], ["Ca", 0.9985, 0.798, 0.6455], ["O", 0.6597, 0.3407, 0.969], ["O", 0.9966, 0.461, 0.5738], ["Ca", 0.6745, 0.0051, 0.7449], ["Ca", 0.4275, 0.6982, 0.5942], ["O", 0.0791, 0.338, 0.667], ["Ca", 0.7777, 0.0225, 0.5953], ["O", 0.8813, 0.2373, 0.6206]]}, "definitions": "The barrier for holes is the channel's valence edge less the insulator's, and that for electrons is the insulator's conduction edge less the channel's. By our own rule, the glass's valence edge passes over one filled level for every 20 anions, which in oxides usually puts it 0.2 to 0.7 eV under the highest, and with nitrogen can put it further. Its conduction edge passes over up to as many empty levels that are spread over fewer than ten atoms.", "run_times": ["r²SCAN and HSE06 on the channel's crystal (8 atoms): 8 s on 16 vCPUs (Intel Xeon).", "melt, quench and vibrations of the glass with PET-MAD, 6 runs (112 atoms): 1,870 to 2,284 s each on 4 vCPUs (AMD EPYC).", "r²SCAN relaxation of the glass in the DFT code, 6 runs (112 atoms): 133 to 741 s each on 16 vCPUs (AMD EPYC).", "levels of the glass in the DFT code, once with HSE06 and twice with dielectric-dependent PBE0, 6 runs (112 atoms): 326 to 710 s each on 16 vCPUs (AMD EPYC, Intel Xeon).", "melt and quench of the insulator on the channel with PET-MAD, 10 runs (284 atoms): 600 to 3,701 s each on 16 vCPUs (AMD EPYC, Intel Xeon).", "r²SCAN relaxation of the stack in the DFT code, 10 runs (380 atoms): 339 to 918 s each on 16 vCPUs (AMD EPYC, Intel Xeon)."]}